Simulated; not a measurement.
{"formula": "YVO4", "space_group": "Cmcm", "property": "point defect", "of": {"defect": "interstitial V"}, "method": {"name": "r²SCAN supercell at one k-point, searched from several starting structures in PBEsol, corrected for its size, and set against HSE06's band edges", "program": "VASP 6.6.1, with our DFT code for the band edges and the permittivity, and pydefect 0.10.1 for the correction"}, "notes": ["Charges from +5 to −1 were calculated, in a supercell of 72 atoms whose images lie 9.7 Å apart. There, at one mean-value k-point, away from Γ, VASP relaxed 33 defect structures with PBEsol, and then, with r²SCAN, the best at each charge that the defect held. A relaxation stops, often at its first step in the second functional, once it is predicted to gain under 4 meV more in the first or 8 meV in the second, and that gain is counted. One that runs out of steps may have up to 50 meV left. The size correction (after Kumagai and Oba) uses a static permittivity of 9.8 to 16.8 by axis.", "Only its likeliest places were calculated, so a lower one may have been missed. Only the nearest neighbours are listed, so longer bonds may be left out.", "The remaining notes are on the crystal's structure and ground state.", "In our tests on thirteen oxides of pentavalent V, the gap in r²SCAN was from 13% narrower than the measured one to 30% wider, and more often wider."], "caution": "Some of these results are doubtful; see the notes after them.", "values": {"stable_charges": null, "transition_levels": null, "formation_energy_with_fermi_level_at_valence_band_top_eV": null, "formation_energy_with_fermi_level_in_mid_gap_eV": null}, "structure": {"cell": {"a": 5.781, "b": 8.639, "c": 7.165}, "sites": [["Y", "4a", 0, 0, 0], ["V", "4c", 0, 0.3648, 0.25], ["O", "8f", 0, 0.2555, 0.0582], ["O", "8g", 0.2452, 0.9757, 0.25]], "relaxed_in": "r²SCAN", "starting_structure": "a calculated one from the Open Quantum Materials Database"}, "ground_state": {"method": "r²SCAN", "program": "our DFT code", "energy_above_hull_meV_per_atom": 97, "magnetic_order": "none"}, "notes_on_the_results": {"notes": ["The band edges are HSE06's, by our DFT code, 4.9 eV apart. Aligned by the mean electrostatic potential, HSE06's valence-band top lies 0.68 eV below r²SCAN's, and its conduction-band bottom 0.53 eV above r²SCAN's, whose gap is 3.66 eV with the supercell's settings. Unless it is said below, a deep level stays put while those edges move, so its depth changes by that edge's shift.", "The defect's levels aren't settled, since at a charge of +5 the whole cell rearranged. Started from the same rearrangement, the perfect supercell gains nothing that matters in PBEsol, so the rearrangement is the defect's own, and reaches too far for this cell.", "The study goes on without counting those runs of the defect, so none of the numbers below is settled. As the Fermi level rises through the gap, the defect's charge goes from +5 to +4, then +3, then +2, then +1, then 0, then −1. (+5/+4) lies 0.28 eV above the valence-band top and 4.60 eV below the conduction-band bottom. (+4/+3) lies 1.16 eV above the valence-band top and 3.71 eV below the conduction-band bottom. (+3/+2) lies 2.40 eV above the valence-band top and 2.47 eV below the conduction-band bottom. (+2/+1) lies 3.80 eV above the valence-band top and 1.08 eV below the conduction-band bottom. (+1/0) lies 4.16 eV above the valence-band top and 0.72 eV below the conduction-band bottom. (0/−1) lies 4.42 eV above the valence-band top and 0.45 eV below the conduction-band bottom.", "At a charge of +3, with two unpaired electrons and 90% of the atoms' spin on one V, it has 6 O at 1.93 to 2.17 Å. At a charge of +2, with three unpaired electrons and 84% of the atoms' spin on one V, it has 6 O at 2.04 to 2.27 Å. At a charge of +4, with one unpaired electron and 85% of the atoms' spin on one V, it has 6 O at 1.83 to 2.11 Å. At a charge of +1, with four unpaired electrons and 85% of the atoms' spin on two V, it has 6 O at 2.08 to 2.14 Å and 1 V at 2.49 Å. At a charge of +5, it has 4 O at 1.74 to 2.01 Å, and 2 O atoms have moved 0.7 Å towards it.", "Formation energy, not settled: 0.08 eV with the Fermi level in mid-gap (−8.65 eV at the valence-band top and 2.71 eV at the conduction-band bottom), under the conditions of growth that favour the defect most, with a chemical potential, counted from the element at 0 K, of −2.87 eV for V, in equilibrium with solid Y₅V₂O₁₂ from Alexandria and solid V₄O₇ from the Materials Project. Under the conditions that favour it least, it costs 3.89 eV more. Where the energy is below zero, the defect would form until it had moved the Fermi level.", "At a charge of +3 the defect can capture an electron from the conduction-band bottom, which frees 2.47 eV. Its luminescence isn't settled, since its levels aren't, so these numbers are only for information. The atoms then move, by 1.7 amu^½ Å in mass-weighted distance, and give 0.71 eV to phonons, so the emission peaks at 1.76 eV. Of that relaxation, 0.33 eV is the correction for the cell's size, mostly for the ions' polarisation beyond it. The motion and its forces are only those within the cell. By the forces that set off that motion, the phonons' mean energy is 74 meV, and so the Huang–Rhys factor is 9.7. That makes the band 0.54 eV wide at half its height in the cold, and 0.57 eV at 300 K. The two states' parabolas cross 1.1 eV up, which is the classical barrier to capture without light. Any error in HSE06's gap passes into these energies.", "At a charge of +5 at least one starting structure didn't settle, or rearranged the whole cell, and is left out. Where V has a partly filled d or f shell, its levels are less sure, since r²SCAN misplaces such a shell. The spin isn't settled, since with five unpaired electrons the charge of 0 lies only about 0.02 eV higher than with three. That near the valence-band top, and at so high a charge, (+5/+4) may not lie in the gap at all, given the error of the correction for the cell's size. At a charge of +5 the correction for the cell's size is 4.2 eV. It takes the charge as a point, and hasn't been tested here at so high a charge, so what rests on that state is less sure than usual.", "These further numbers aren't settled. Another state at a charge of +5 isn't counted, since the whole cell rearranged. If it is counted, then by r²SCAN's own states, at +5, +4, +3, +2, +1, 0 and −1, (+5/+4) lies 1.03 eV above the valence-band top.", "The remaining notes are on the crystal's structure and ground state.", "The crystal lies 97 meV per atom above another structure of this formula, a measured one (COD 9009764) in space group I4_1/amd."], "on_the_method": {"known_error": "This sort of defect wasn't checked systematically, but donors' levels deeper than 0.1 eV were 0.4 eV from measured ones on average, and anion vacancies' 0.6 eV; formation energies were 0.5 eV off for Schottky and Frenkel pairs, nearly all in halides, and a like calculation of neutral oxygen vacancies was 0.8 eV off."}}, "run_times": {"this_property": ["Our DFT code, r²SCAN single point (12 atoms, 48 k-points): 8 s on 4 vCPUs (Intel Xeon).", "Our DFT code, HSE06 single point with band energies (12 atoms, 32 k-points, bands at 1 k-point): 20 s on 16 vCPUs (AMD EPYC).", "Our DFT code, r²SCAN single point with band energies (12 atoms, 120 k-points, bands at 4 k-points): 14 s on 4 vCPUs (Intel Xeon).", "Our DFT code, r²SCAN DFPT Γ-point phonons, permittivity and Born charges with their ground state (12 atoms, 48 k-points, further k-points of its own for the field's response): 18 s on 16 vCPUs (AMD EPYC).", "pydefect, finite-size charge corrections, 39 runs: 2 to 4 s each on 4 vCPUs, summing to 97 s.", "Its runs, timed or not, include those on the perfect crystal, and any on an element, but not those behind its hull of competing phases."]}}